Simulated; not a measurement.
{"formula": "YCu6O8Br", "space_group": "Fm-3m", "property": "electric field gradients and quadrupole couplings", "method": {"name": "r²SCAN", "program": "dft", "known_error": "In our tests on 74 crystals, none a known magnet or with a U, 83 quadrupole couplings lay typically 10% from the measured ones, but small ones can be far off, and in four salts with nearly degenerate d orbitals Fe's Mössbauer splittings were mostly 1.6 to 3 times too large."}, "notes": ["The gradients are for atoms at rest. Vzz is the tensor's principal value of largest size. A coupling is the size of eQVzz/h, for the isotope's tabulated quadrupole moment Q (Stone, IAEA, INDC(NDS)-0833, 2021).", "The remaining notes are on the crystal's structure and ground state.", "Without a U, r²SCAN can turn an insulating oxide or halide with moments into a metal.", "r²SCAN can give a metal moments that are too large, or that the real one lacks, and can choose the wrong order."], "caution": "Some of these results are doubtful; see the notes after them.", "values": {"sites": {"Y": {"Vzz_1e21_V_per_m2": 0.95, "asymmetry": 0.87}, "Cu": {"Vzz_1e21_V_per_m2": -6.97, "asymmetry": 0.15, "Vzz_axis": "along ⟨110⟩", "isotope": "63Cu", "quadrupole_coupling_size_MHz": 37.1, "highest_NQR_line_MHz": 18.6}, "Br": {"Vzz_1e21_V_per_m2": 1.13, "asymmetry": 0.86, "isotope": "79Br", "quadrupole_coupling_size_MHz": 8.44, "highest_NQR_line_MHz": 4.71}, "O": {"Vzz_1e21_V_per_m2": -12.3, "asymmetry": 0.27, "isotope": "17O", "quadrupole_coupling_size_MHz": 7.63, "highest_NQR_line_MHz": 2.26}}}, "structure": {"cell": {"a": 9.197}, "sites": [["Y", "4a", 0, 0, 0], ["Cu", "24d", 0, 0.25, 0.25], ["Br", "4b", 0.5, 0.5, 0.5], ["O", "32f", 0.1446, 0.1446, 0.1446]], "relaxed_in": "r²SCAN", "starting_structure": "a guess, made by putting other elements into another crystal's structure, and relaxing or resizing it with learned potentials"}, "ground_state": {"method": "r²SCAN", "program": "dft", "energy_above_hull_meV_per_atom": 0, "magnetic_order": "ferrimagnetic"}, "notes_on_the_results": {"notes": ["By Löwdin's projections, Cu's d orbitals hold 9.25 electrons, and dxy + dx²−y² − (dxz + dyz)/2 − dz² is −0.58, with z along the axis of Vzz. These counts move charge from anions to cations, so they compare only between sites with like neighbours, and to about 0.03 electron. A positive imbalance makes Vzz more positive, but uneven p orbitals, which aren't counted, often outweigh it.", "At Y, Br and O, a coarser mesh of k-points may change the gradient by up to a quarter, or by 0.04 × 10²¹ V/m² where it is small.", "The gradients are those of the magnetic state, whose order, uneven filling of the orbitals or slight distortion can give a site a gradient or an asymmetry that the structure's symmetry forbids. Where it makes a site's atoms differ, the largest is given. Vzz runs from −6.97 to −3.48 at Cu. An NQR line leaves out the hyperfine field of that order, which would split it.", "Where the asymmetry is near 1, Vzz's sign and axis say little.", "The remaining notes are on the crystal's structure and ground state.", "In its magnetic order, a distortion strains the crystal by up to 0.3% and shifts atoms by up to 0.03 Å, which is averaged out in the structure that is given."]}, "run_times": {"this_property": ["r²SCAN single point with electric field gradients, 2 runs (16 atoms, spin-polarised): 66 s (8×8×8 k-mesh) and 1.9 min (10×10×10 k-mesh) on 16 vCPUs (Intel Xeon).", "r²SCAN single point (16 atoms, 8×8×8 k-mesh, spin-polarised): 76 s on 16 vCPUs (Intel Xeon).", "Together these used 69 vCPU-minutes."]}}